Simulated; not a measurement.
{"formula": "Ba2CaMg2", "space_group": "P2_1/m", "property": "orbital make-up of the electronic states", "method": {"name": "r²SCAN, with Löwdin's projections of the states", "program": "our DFT code", "known_error": "In our tests on 61 crystals, our DFT code and VASP agreed within 0.05 eV on a centre and 1 point on a share nine times in ten, but another choice of orbitals often changes a share by 10 to 60% of itself, and typically moves a centre by 0.1 eV, or by 0.3 for an early metal's d and 0.7 for a metal's p."}, "notes": ["Our DFT code projects the states on free atoms' orbitals, made orthogonal by Löwdin's method, and our own script averages over energy, so counts and shares are approximate.", "A shell's centre is the mean energy of the middle 80% of its filled states, over all its element's atoms, and its marks are the means around their 10% and 90% points. Its count includes its share of the bonds, so a formally empty shell has one too.", "Energies are from the Fermi level, and states are counted down to −17 eV. A shell may have gaps between its marks, so its centre is a mean and needn't be a level. Weight in a distant band can pull a mark far out, and the centre too.", "Densities of states are of both spins, and are converged to about 5%, except beside narrow peaks and in dips. Those at the Fermi level are averaged over about 0.1 eV, so beside a steep edge they take in its tail.", "The rest of the states lies in shells that aren't named, such as most elements' outer s, or in no orbital, as between the atoms. Most metals' empty p shells aren't projected on, so their neighbours' counts and shares take in part of that weight.", "The empty d shells of Ba and Ca are projected on for the shares, and not for the counts.", "The d shells of Ba and Ca are wide enough to take in part of the neighbours' states, so their weight at the Fermi level can be too high.", "These states are calculated without spin–orbit coupling, which would split Ba 5p."], "caution": "The crystal's structure or ground state is in some doubt; see the notes after the results.", "structure": {"cell": {"a": 7.833, "b": 5.914, "c": 9.777, "beta": 108.65}, "sites": [["Ba", "2e", 0.113, 0.25, 0.3984], ["Ba", "2e", 0.14, 0.25, 0.9245], ["Ca", "2e", 0.562, 0.25, 0.7669], ["Mg", "2e", 0.5975, 0.25, 0.4328], ["Mg", "2e", 0.6156, 0.25, 0.1247]], "relaxed_in": "r²SCAN", "starting_structure": "a calculated one from the Alexandria database"}, "values": {"filled_shells": {"Ba 5p": {"electrons_per_atom": 6.0, "centre_eV": -14.49, "lower_mark_eV": -14.7, "upper_mark_eV": -14.3}}, "states_at_the_fermi_level_per_eV_per_atom": 0.69, "mean_states_per_eV_per_atom_in_ranges_from_the_fermi_level": {"−1.5 to 0 eV": 0.76, "−0.3 to 0 eV": 0.98, "0 to 0.3 eV": 0.74, "0 to 1.5 eV": 0.99}, "shares_at_the_fermi_level_percent": {"Ba 5d": 53, "Ca 3d": 15, "the rest": 32}, "states_at_the_fermi_level_per_eV_per_atom_of_its_element": {"Ba 5d": 0.92, "Ca 3d": 0.5}}, "ground_state": {"method": "r²SCAN", "program": "our DFT code", "energy_above_hull_meV_per_atom": 64, "magnetic_order": "ferromagnetic"}, "notes_on_the_results": {"notes": ["Within 1.5 eV of the Fermi level the density of states, per eV and atom and averaged over about 0.1 eV, is highest (1.30) at +0.75 eV. Within 1.5 eV of the Fermi level it is lowest (0.45) at the lower end of that range.", "The remaining notes are on the crystal's structure and ground state.", "DFT often gives a metal weak moments that the real one lacks, so this one's may not be real."]}, "run_times": {"this_property": ["Our DFT code, r²SCAN single point with density of states, 4 runs (10 atoms, 120 k-points, 693-point k-mesh for the density of states, spin-polarised): 3.9 to 10 min each on 16 vCPUs (AMD EPYC), summing to 25 min.", "Of these, the runs added for the analysis of the shells (methods run: r²SCAN) used 3.1 vCPU-hours.", "Of these, the runs added for the analysis of the Fermi level (methods run: r²SCAN) used 3.7 vCPU-hours.", "A calculation may also rest on runs that weren't added for it."]}}